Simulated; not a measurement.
{"formula": "SrGeF6", "space_group": "R-3", "property": "relaxed structure and formation energy", "method": {"name": "r²SCAN", "program": "dft", "known_error": "On oxides and halides in our tests, it missed measured formation enthalpies by 0.07 eV per atom and volumes by 1% on average. Its competing phases and elements may have used any of our builds. Put on one zero, their energies agreed within 0.13 meV per atom in nine of ten, but about one magnetic run in fifty ended in another state."}, "notes": ["The hull is built from a list of measured and predicted phases of these elements, in the same method. Most of those were relaxed by a learned potential and then loosely by DFT, which in a few left the potential's cell as it was.", "The formation energy is relative to fcc Sr (ferromagnetic in r²SCAN, unlike the real metal; the moments lower that metal by about 8 meV per Sr atom), diamond Ge and F₂ molecules.", "The gap of a halide in r²SCAN is typically 25 to 35% too narrow, by our tests."], "values": {"formation_energy_eV_per_atom": -3.307, "energy_above_hull_meV_per_atom": 23, "cohesive_energy_eV_per_atom": 4.68, "band_gap_eV": 7.3, "gap_is_direct": false, "least_direct_gap_eV": 7.45, "density_g_per_cm3": 3.8, "volume_Å3_per_atom": 14.98, "magnetic_order": "none", "dimensions_of_bonding": 3, "is_polar": false, "nearest_neighbours_Å": {"Ge–F": 1.8, "Sr–F": 2.44}, "neighbours": {"Sr": "6 F at 2.44 Å [SrF₆ octahedron]", "Ge": "6 F at 1.80 Å [GeF₆ octahedron]", "F": "1 Ge at 1.80 Å and 1 Sr at 2.44 Å"}, "shortest_distances_of_other_pairs_Å": {"Sr–Ge": 3.93}, "lowest_mixture_of_other_formulas": [{"formula": "GeF4", "space_group": "Cmce", "share_of_atoms": 0.625, "formation_energy_eV_per_atom": -2.532, "structure_is_from": "our own calculations"}, {"formula": "SrF2", "space_group": "Fm-3m", "share_of_atoms": 0.375, "formation_energy_eV_per_atom": -4.24, "structure_is_from": "the Materials Project"}], "energy_above_that_mixture_meV_per_atom": -135}, "structure": {"cell": {"a": 5.307, "c": 14.743}, "sites": [["Sr", "3a", 0, 0, 0], ["Ge", "3b", 0, 0, 0.5], ["F", "18f", -0.0139, 0.2689, 0.571]], "relaxed_in": "r²SCAN", "before_relaxation": {"source": "a calculated one, made by putting other elements into a structure from the Materials Project or the Crystallography Open Database and relaxing it with the learned potential PET-OMat", "space_group": "R-3", "cell": {"a": 5.732, "c": 14.709}, "sites": [["Sr", "3a", 0, 0, 0], ["Ge", "3b", 0, 0, 0.5], ["F", "18f", 0.0404, 0.2789, 0.5717]]}}, "notes_on_the_results": {"notes": ["DFT reaches this structure both by itself and after a learned potential has taken the relaxation's first steps. No distortion of lower symmetry was looked for, except any that an order of spins or orbitals brings, so the crystal may be unstable against one.", "Through its 6 F, Sr shares corners with 6 Ge. Through its 6 F, Ge shares corners with 6 Sr.", "The crystal lies 23 meV per atom above another structure of this formula, one built by analogy with a form of BaGeF₆, in space group R-3m. That structure has a formation energy of −3.331 eV per atom and 12.4 Å³ per atom, and is listed with 8 atoms in its primitive cell. On its own mesh of k-points, that structure's gap is 6.9 eV in r²SCAN.", "The GeF₄ in the mixture lies 4 meV per atom below a measured form, which is in space group I-43m (COD 1530188).", "No moments survive from a start with parallel spins.", "The band gap is indirect, from the zone-boundary point k = (0.5, 0, 0.5) to Γ. The least direct gap lies at Γ. Here k is in the reciprocal axes of the conventional cell."]}, "run_times": {"relaxation_and_ground_state": ["The learned potential PET-MAD, first guess at the structure, which DFT may not use (8 atoms): 11 s on 4 vCPUs (AMD EPYC).", "r²SCAN single point, 3 runs (8 atoms): from 8 s (4×4×4 k-mesh, spin-polarised) to 9 s (7×7×7 k-mesh) on 4 vCPUs (AMD EPYC), summing to 26 s.", "r²SCAN relaxation, 4 runs (8 atoms): from 7 s (50 k-points, 4 steps) to 10 s (4×4×4 k-mesh, 8 steps) on 4 vCPUs (AMD EPYC), summing to 35 s.", "r²SCAN single point with band energies, 3 runs (8 atoms, 98 k-points): from 6 s (bands at 15 k-points) to 12 s (bands at 91 k-points) on 4 vCPUs (AMD EPYC), summing to 25 s.", "Together these used 6.5 vCPU-minutes."]}}